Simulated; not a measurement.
{"formula": "Cs2KAuF6", "space_group": "Fm-3m", "property": "orbital make-up of the electronic states", "method": {"name": "r²SCAN, with Löwdin's projections of the states", "program": "our DFT code", "known_error": "In our tests on 61 crystals, our DFT code and VASP agreed within 0.05 eV on a centre and 1 point on a share nine times in ten, but another choice of orbitals often changes a share by 10 to 60% of itself, and typically moves a centre by 0.1 eV, or by 0.3 for an early metal's d and 0.7 for a metal's p."}, "notes": ["Our DFT code projects the states on free atoms' orbitals, made orthogonal by Löwdin's method, and our own script averages over energy, so counts and shares are approximate.", "A shell's centre is the mean energy of the middle 80% of its filled states, over all its element's atoms, and its marks are the means around their 10% and 90% points. Its count includes its share of the bonds, so a formally empty shell has one too.", "What a shell has below the lowest energy that is counted, as in the 2s bands of N, O and F, is left out, so its count can be short.", "Energies are from the valence-band top, and states are counted down to −12 eV, or −17 for Cs 5p and K 3p. A shell may have gaps between its marks, so its centre is a mean and needn't be a level. Weight in a distant band can pull a mark far out, and the centre too.", "The shares of the highest filled and the lowest empty state are means over any states that are degenerate with them. Those within 0.3 eV can differ, since a flatter band nearby can outweigh that state.", "The rest of the states lies in shells that aren't named, such as most elements' outer s, or in no orbital, as between the atoms. Most metals' empty p shells aren't projected on, so their neighbours' counts and shares take in part of that weight.", "The empty d shell of Cs isn't projected on, so the other atoms' shares take in part of that weight.", "These states are calculated without spin–orbit coupling, which would split Au 5d and Cs 5p.", "The remaining notes are on the crystal's structure and ground state.", "r²SCAN can choose the wrong magnetic order, or give one to a crystal that really has none."], "caution": "The crystal's structure or ground state is in some doubt; see the notes after the results.", "values": {"filled_shells": {"Cs 5p": {"electrons_per_atom": 5.9, "centre_eV": -6.53, "lower_mark_eV": -6.7, "upper_mark_eV": -5.8}, "K 3p": {"electrons_per_atom": 6.0, "centre_eV": -11.23, "lower_mark_eV": -11.2, "upper_mark_eV": -11.2}, "Au 5d": {"electrons_per_atom": 8.7, "centre_eV": -3.52, "lower_mark_eV": -5.8, "upper_mark_eV": -0.7}, "F 2p": {"electrons_per_atom": 5.7, "centre_eV": -3.01, "lower_mark_eV": -5.1, "upper_mark_eV": -1.7}}, "shares_within_0.3_eV_of_the_valence_band_top_percent": {"F 2p": 53, "Au 5d": 44, "the rest": 3}, "shares_within_0.3_eV_of_the_conduction_band_bottom_percent": {"Au 5d": 55, "F 2p": 42, "the rest": 4}, "shares_of_the_highest_filled_state_percent": {"F 2p": 53, "Au 5d": 44, "the rest": 3}, "shares_of_the_lowest_empty_state_percent": {"Au 5d": 55, "F 2p": 40, "the rest": 5}}, "structure": {"cell": {"a": 9.276}, "sites": [["Cs", "8c", 0.25, 0.25, 0.25], ["K", "4a", 0, 0, 0], ["Au", "4b", 0.5, 0.5, 0.5], ["F", "24e", 0.2717, 0, 0]], "relaxed_in": "r²SCAN", "starting_structure": "a calculated one from the Materials Project"}, "ground_state": {"method": "r²SCAN", "program": "our DFT code", "energy_above_hull_meV_per_atom": 25, "magnetic_order": "antiferromagnetic"}, "notes_on_the_results": {"notes": ["The highest energy at which Cs 5p holds most of the states is −6.25 eV, and the next band begins 0.10 eV above that. The highest energy at which K 3p holds most of the states is −11.15 eV, and the next band begins 4.20 eV above that.", "The remaining notes are on the crystal's structure and ground state.", "Without a U, the gap in r²SCAN of a compound with moments on an open d shell can be several times too narrow."]}, "run_times": {"this_property": ["Our DFT code, r²SCAN single point with density of states (20 atoms, 5×5×5 k-mesh, 10×10×10 k-mesh for the density of states, spin-polarised): 2.1 min on 16 vCPUs (Intel Xeon)."]}}